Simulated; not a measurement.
{"formula": "Y4SbTe2Se", "space_group": "P2/m", "property": "Bader charges", "method": {"name": "r²SCAN+rVV10, with Bader's analysis of the density", "program": "our DFT code", "known_error": "In our tests on over 100 crystals, our DFT code's and VASP's mean charges of an element differed by 0.01 e in the median, and by about 0.3 e at most, in perchlorates, where our DFT code's match a calculation with all the electrons."}, "notes": ["Sites are numbered by element in the order of the structure's list, and are given only where an element's atoms differ by 0.05 e or more.", "A Bader charge is not an oxidation state: in a salt it's usually smaller, and in an alloy it also counts how the atoms share the space.", "Our own script averages the atoms' charges, and gives any maximum of the density on a bond between two like atoms of a non-metal or metalloid to those atoms.", "Electrons between the atoms, as in an electride, count as an atom's unless the density has a maximum there.", "The values leave out spin–orbit coupling."], "structure": {"cell": {"a": 7.39, "b": 4.265, "c": 7.484, "beta": 109.34}, "sites": [["Y", "2m", 0.269, 0, 0.7759], ["Y", "2n", 0.2551, 0.5, 0.2312], ["Sb", "1a", 0, 0, 0], ["Te", "1f", 0, 0.5, 0.5], ["Te", "1g", 0.5, 0, 0.5], ["Se", "1e", 0.5, 0.5, 0]], "relaxed_in": "r²SCAN+rVV10", "starting_structure": "a calculated one from the Alexandria database"}, "values": {"mean_charges_e": {"Y": 1.67, "Sb": -1.93, "Te": -1.5, "Se": -1.74}, "charges_of_unlike_sites_e": {"Te1": -1.46, "Te2": -1.55}, "mean_basin_volumes_Å3": {"Y": 16.9, "Sb": 40.3, "Te": 40.8, "Se": 32.9}}, "ground_state": {"method": "r²SCAN+rVV10", "program": "our DFT code", "energy_above_hull_meV_per_atom": 33, "magnetic_order": "none"}, "run_times": {"this_property": ["Our DFT code, r²SCAN+rVV10 single point with Bader charges (8 atoms, 384 k-points): 14 s on 16 vCPUs (AMD EPYC)."]}}